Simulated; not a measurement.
{"formula": "SbSI", "space_group": "Pnma", "property": "Seebeck coefficient against doping and temperature", "of": {"carriers": "electrons"}, "method": {"name": "Boltzmann equation at a constant relaxation time, on HSE06's bands with spin–orbit coupling, as our own script fitted them to its levels and r²SCAN's", "program": "The DFT code and BoltzTraP2 26.3.1", "known_error": "In our only tests with gaps over 1 eV in r²SCAN, on three oxides and TiCoSb, whose gaps reach 2.2 eV, it fell short of all 14 measured coefficients, typically by a third. Our checks add no k-points between the lines that a note describes, so a value can occasionally be off by several times what they show, above all where many bands cross near an edge, as in a supercell."}, "notes": ["Each mass is that of one parabolic band with as many electrons and the same conductivity or Seebeck coefficient.", "The values without an axis are for grains of all orientations side by side.", "While one sign of carrier conducts, the coefficient depends on how the relaxation time changes with energy, and not on its length. The second set of values has scattering in proportion to the density of states, which in doped crystals missed measurements by more, nearly always falling short, and sometimes had the wrong sign.", "The highest power factor is sought among the dopings of 10¹⁷ to 10²¹ per cm³ that give the coefficient the carriers' own sign, and leave the Fermi level within 0.5 eV of the gap.", "Doping only moves the Fermi level in the static crystal's bands, which is crude at 10²¹ per cm³. Phonon drag and polarons are left out, and whether the crystal can be so doped or so heated isn't calculated.", "The remaining notes are on the crystal's structure and ground state.", "The gap in r²SCAN+rVV10 is typically 20 to 30% too narrow, by our tests.", "With spin–orbit coupling a gap in r²SCAN+rVV10 is usually too narrow, so it needn't be nearer the real one than the gap without."], "caution": "The crystal's structure or ground state is in some doubt; see the notes after the results.", "structure": {"cell": {"a": 8.632, "b": 4.086, "c": 10.234}, "sites": [["Sb", "4c", 0.1174, 0.25, 0.1239], ["S", "4c", 0.3459, 0.25, 0.4549], ["I", "4c", 0.0092, 0.25, 0.6731]], "relaxed_in": "r²SCAN+rVV10", "starting_structure": "a measured one from the Crystallography Open Database"}, "values": {"net_doping_per_cm3": [1e+18, 1e+19, 1e+20, 1e+21], "seebeck_coefficient_microvolt_per_K": {"300 K": [-528, -330, -142, -23], "600 K": [-601, -403, -208, -53], "900 K": [-644, -446, -250, -80]}, "seebeck_coefficient_with_scattering_by_density_of_states_microvolt_per_K": {"300 K": [-492, -296, -115, 0], "600 K": [-567, -369, -176, -13], "900 K": [-607, -409, -213, -34]}, "seebeck_coefficient_by_axis_microvolt_per_K": {"a": {"300 K": [-505, -308, -129, -53], "600 K": [-610, -413, -228, -116], "900 K": [-689, -491, -301, -149]}, "b": {"300 K": [-530, -333, -144, -24], "600 K": [-603, -405, -210, -50], "900 K": [-645, -447, -250, -75]}, "c": {"300 K": [null, null, -139, -15], "600 K": [-594, -396, -200, -45], "900 K": [-635, -437, -241, -74]}}, "conductivity_over_relaxation_time_1e18_per_ohm_m_s": {"300 K": [0.065, 0.65, 6.1, 35], "600 K": [0.055, 0.54, 5.2, 33], "900 K": [0.046, 0.46, 4.4, 31]}, "conductivity_over_relaxation_time_by_axis_1e18_per_ohm_m_s": {"a": {"300 K": [0.0079, 0.078, 0.63, 5.1], "600 K": [0.0061, 0.061, 0.57, 5.8], "900 K": [0.0059, 0.059, 0.58, 6.3]}, "b": {"300 K": [0.13, 1.3, 12, 75], "600 K": [0.11, 1.1, 11, 70], "900 K": [0.094, 0.94, 9.0, 63]}, "c": {"300 K": [null, null, 5.4, 25], "600 K": [0.047, 0.47, 4.4, 25], "900 K": [0.038, 0.38, 3.6, 23]}}, "undoped_seebeck_coefficient_microvolt_per_K": {"900 K": -543}, "undoped_seebeck_coefficient_with_scattering_by_density_of_states_microvolt_per_K": {"900 K": -973}, "undoped_seebeck_coefficient_by_axis_microvolt_per_K": {"a": {"900 K": 163}, "b": {"900 K": -682}, "c": {"900 K": -406}}, "undoped_conductivity_over_relaxation_time_1e18_per_ohm_m_s": {"900 K": 5.7e-05}, "undoped_conductivity_over_relaxation_time_by_axis_1e18_per_ohm_m_s": {"a": {"900 K": 1.2e-05}, "b": {"900 K": 0.00011}, "c": {"900 K": 5.1e-05}}, "undoped_carriers_of_each_sign_per_cm3": {"900 K": 910000000000000.0}, "fermi_level_above_the_conduction_band_bottom_eV": {"300 K": [-0.1, -0.04, 0.04, 0.25], "600 K": [-0.25, -0.13, 0.0, 0.24], "900 K": [-0.42, -0.24, -0.05, 0.22]}, "conductivity_mass_in_electron_masses": {"300 K": [0.43, 0.43, 0.46, 0.8], "600 K": [0.52, 0.52, 0.54, 0.84], "900 K": [0.61, 0.61, 0.64, 0.91]}, "seebeck_mass_in_electron_masses": {"300 K": [1.3, 1.3, 1.2, 0.76], "600 K": [1.1, 1.1, 1.1, 0.89], "900 K": [1.1, 1.1, 1.1, 0.93]}, "highest_power_factor_over_relaxation_time_1e10_W_per_m_K2_s": {"300 K": 13, "600 K": 23, "900 K": 32}, "doping_at_that_power_factor_per_cm3": {"300 K": 8e+19, "600 K": 2e+20, "900 K": 3e+20}, "seebeck_coefficient_at_that_power_factor_microvolt_per_K": {"300 K": -163, "600 K": -174, "900 K": -175}, "gap_of_these_bands_eV": 2.03}, "ground_state": {"method": "r²SCAN+rVV10", "program": "dft", "energy_above_hull_meV_per_atom": 0, "magnetic_order": "none"}, "notes_on_the_results": {"notes": ["The bands are r²SCAN's, corrected by a fit to HSE06's own levels at 38 k-points. Near the edges the fit misses a point that is left out of it by about 3 meV, on average.", "The bands have a gap of 2.03 eV, against a gap of 1.68 eV in r²SCAN with spin–orbit coupling.", "Within 0.3 eV of their bottom, the conduction bands have minima at the zone-boundary point k = (0.5, 0, 0.5) (one valley, shared by 2 bands) and at a point near k = (0.35, 0.23, 0) (4 valleys, 0.29 eV higher). Here k is in the reciprocal axes of the conventional cell. Valleys with a barrier of under 15 meV between them count as one. Where two bands cross, the interpolation can make the crossing look like a valley.", "The sums count the calculated bands' states within 1.2 eV of the band edges, with BoltzTraP2's limit on the Fermi function's argument (fd._FD_XMAX) set to 60. For the second set, our script finds the mean squared velocity at each energy in bins of 0.005 meV, on up to eight randomly shifted k-meshes.", "BoltzTraP2 interpolated the bands from 975 k-points that symmetry leaves distinct, and misses further points near the edges by about 1 meV. The crystal's lattice planes lie up to 10.2 Å apart, so each k-point near a band edge was put on a line of 12 across the zone, at right angles to those planes. As a check, the sums were repeated with lines of half as many, and with a Fourier series that is smoother from one line to the next, each time with other random shifts. That changes the given tables of Seebeck coefficients and conductivities by 5% or less, with a coefficient's size taken as at least 86 μV/K and at most 500. Any that it changes by over 5%, or doesn't give, is null, as is an axis's coefficient wherever its conductivity is. So is any mass or power factor that rests on one, or itself changes by over 10%, or whose best doping isn't settled.", "The undoped values hang on the gap, and the coefficient above all on the assumption that electrons and holes have the same relaxation time. At 900 K they hold only for a perfect crystal, since a real one's defects can outnumber so few carriers. At 300 and 600 K so few carriers cross the gap that they aren't given.", "The remaining notes are on the crystal's structure and ground state.", "Only estimates put some other structures of this formula higher, so one may still be lower. They rest on stored DFT results in the DFT code's r²SCAN, shifted by a fit to the scale of the DFT code's r²SCAN+rVV10. Only the shift depends on structures that a learned potential relaxed."]}, "run_times": {"this_property": ["r²SCAN single point, 2 runs (12 atoms): 6 s (36 k-points) and 30 s (120 k-points) on 4 vCPUs.", "r²SCAN single point with band energies, 4 runs (12 atoms, 36 k-points): from 16 s (bands at 68 k-points) to 32 s (bands at 30 k-points) on 4 vCPUs, summing to 1.7 min.", "r²SCAN single point with band energies (12 atoms, 36 k-points, bands at 65 k-points): 3 s on one H100 GPU.", "r²SCAN single point with band energies (12 atoms, 36 k-points, bands at 10 k-points): 4 s on 16 vCPUs (AMD EPYC).", "r²SCAN+SOC single point with band energies, 8 runs (12 atoms, 36 k-points): from 13 s (bands at 8 k-points) to 46 s (bands at 83 k-points) on 16 vCPUs (AMD EPYC), summing to 3.9 min.", "Gaussian-process model of a hybrid's correction to the bands, 3 runs: 3 to 4 s each on 4 vCPUs (AMD EPYC), summing to 11 s.", "HSE06+SOC single point with band energies, 2 runs (12 atoms, 12 k-points, light settings): 97 s (bands at 12 k-points) and 1.9 min (bands at 18 k-points) on 32 vCPUs (AMD EPYC).", "r²SCAN+SOC single point with band energies, 7 runs (12 atoms, 36 k-points, bands at 92 k-points): 37 to 56 s each on 16 vCPUs (Intel Xeon), summing to 5.3 min.", "BoltzTraP2, band interpolation and Boltzmann transport, 3 runs (12 atoms, 14 bands): from 27 s (975 irreducible k-points) to 43 s (788 irreducible k-points) on 4 vCPUs (AMD EPYC), summing to 1.8 min.", "BoltzTraP2, band interpolation and search for valleys (12 atoms, 14 bands, 337 irreducible k-points): 11 s on 4 vCPUs (AMD EPYC).", "Together these used 4.7 vCPU-hours and 3 s of an H100."]}}